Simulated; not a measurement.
{"material": "YB₂ on InAlAs₂(110)", "family": "metallic compounds on III–V and II–VI semiconductors", "design": {"semiconductor": "InAlAs2", "face": "(110)", "contact": "YB2"}, "name": "YB₂ on InAlAs₂(110)", "semiconductor": "InAlAs2", "semiconductor_face": "(110)", "contact": "YB2", "contact_structure": "relaxed from COD 1510853", "contact_space_group": "P6/mmm", "spin": "none, so any magnetic order is left out", "terminating_element": null, "segregated_element": null, "method": "Periodic cells of alternating semiconductor and contact, each with two interfaces and its own orientation of the contact, which takes the strain. The learned potential PET-MAD chose each cell's endings and arrangement. Our DFT code then relaxed all but the semiconductor's middle in r²SCAN (PAW, 480 eV). A barrier joins r²SCAN's Fermi level to the bulk's HSE06 band edges through the electrostatic potential in that middle, with spin–orbit coupling in the valence edge. It and the interface energy are means of the cell's two interfaces. The interface energy is against the bulk semiconductor and the strained contact, whose strain energy is the learned potential's, at the chemical potentials given, which are in the middle of any range that is left free, and against the pure element for any added atoms. That with no reservoir has each cell at the potentials that favour it least, of those that the two crystals allow with the difference between the two mixed elements held as given. A relaxation has settled once its forces are under 0.12 eV/Å and the next step promises under 0.03 eV, or once they are under 0.35 eV/Å and two steps have gained under 0.03 eV.", "check_against_measurements": {"summary": "This method failed its comparison with measurements on such contacts. Against 47 published barriers of cleanly laid contacts on III–V crystals, nearly all pure metals and two on an antimony-covered face, it was 0.30 eV off (root mean square), and 0.19 eV too low on average. The difference between two contacts on one crystal was 0.22 eV off, which is worse than the 0.17 eV of predicting none, though the difference between two semiconductors under one metal did beat that. These compounds, the ordered alloys and interface energies are unchecked. So these values are this method's, and aren't known to be a real contact's.", "properties": {}}, "notes": ["arsenic's chemical potential is against its layers as r²SCAN relaxed them, which lie much further apart than in grey arsenic", "every interface is clean and at 0 K; the search lets the outer 3 to 4 Å of each crystal mix, which for a reactive metal can take up most or all of the contact, as that may be only 11 Å thick", "the search is short and can miss the lowest arrangement, and the barriers have no image lowering or band bending", "the k-mesh is shifted to leave out the zone's centre, so states at a band's very edge aren't sampled; a negative barrier means that the Fermi level lies in the band, and its size is rough", "VASP supplied the band edges' small steps from the k-mesh to the true extrema, and the spin–orbit shift", "the two mixed elements' chemical potentials differ as the energies of formation of InAs and AlAs do, or as nearly as the contact allows", "InAlAs₂ is an ordered crystal, which stands for the alloy with equal parts"], "caution": "Some of these results are doubtful; see the notes after them.", "electron_barrier_eV": 0.39, "hole_barrier_eV": 0.97, "hse06_band_gap_eV": 1.36, "interface_energy_J_per_m2": 0.53, "interface_energy_with_no_reservoir_J_per_m2": 1.33, "values_are": "means over the cells", "cells_without_a_result": 0, "barrier_standard_error_eV": 0.09, "barrier_standard_error_is": "from the difference between a cell's two interfaces", "chemical_potentials_against_the_elements_eV": {"In": -0.37, "Al": -0.85, "As": -0.37, "Y": -0.96, "B": -0.48}, "cells": [{"contact_face": "(0001)", "contact_strains_percent": [3.3, 0.8], "area_angstrom2": 98.1, "formula": "Al24As52B60In28Y40", "electron_barrier_eV": 0.56, "hole_barrier_eV": 0.8, "interface_energy_J_per_m2": 0.4, "k_mesh": [4, 2, 1], "largest_force_eV_per_angstrom": 0.054, "relaxation_settled": true, "thickest_mixed_layer_angstrom": 0.0, "contact_atoms": 100, "contact_atoms_over_3.6_angstrom_from_the_semiconductors": 80, "structure_from_the_learned_potential": {"lattice_angstrom": [[0.0, 5.901, 0.0], [-16.622, 0.0, 0.0], [-3.387, 0.002, 41.439]], "species": ["B", "B", "B", "B", "B", "B", "B", "B", "B", "B", "B", "B", "B", "B", "B", "B", "B", "B", "B", "B", "Y", "Y", "Y", "Y", "Y", "Y", "Y", "Y", "Y", "Y", "As", "As", "As", "As", "In", "In", "In", "In", "Al", "Al", "Al", "Al", "As", "As", "As", "As", "As", "As", "As", "As", "In", "In", "In", "In", "Al", "Al", "Al", "Al", "As", "As", "As", "As", "As", "As", "As", "As", "In", "In", "In", "In", "Al", "As", "Al", "As", "Al", "As", "Al", "As", "As", "As", "As", "As", "In", "In", "In", "In", "Al", "As", "Al", "As", "Al", "As", "Al", "As", "As", "As", "As", "As", "In", "In", "In", "In", "Al", "As", "Al", "As", "Al", "As", "Al", "As", "As", "As", "As", "As", "In", "In", "In", "In", "As", "Al", "Al", "As", "As", "Al", "Al", "As", "In", "In", "In", "In", "As", "As", "As", "As", "Y", "Y", "Y", "Y", "Y", "Y", "Y", "Y", "Y", "Y", "B", "B", "B", "B", "B", "B", "B", "B", "B", "B", "B", "B", "B", "B", "B", "B", "B", "B", "B", "B", "Y", "Y", "Y", "Y", "Y", "Y", "Y", "Y", "Y", "Y", "B", "B", "B", "B", "B", "B", "B", "B", "B", "B", "B", "B", "B", "B", "B", "B", "B", "B", "B", "B", "Y", "Y", "Y", "Y", "Y", "Y", "Y", "Y", "Y", "Y"], "cartesian_positions_angstrom": [[-6.984, 2.618, -17.922], [-13.657, 2.638, -17.918], [-13.63, 4.672, -17.908], [-15.308, 1.713, -17.908], [-5.333, 1.693, -17.912], [-3.666, 4.724, -17.916], [-2.006, 1.754, -17.909], [-10.316, 2.591, -17.9], [-7.005, 4.655, -17.908], [-0.35, 4.733, -17.907], [-3.649, 2.687, -17.906], [-5.322, 5.654, -17.906], [-15.32, 5.673, -17.897], [-0.362, 2.696, -17.897], [-2.007, 5.699, -17.892], [-11.974, 5.598, -17.879], [-11.964, 1.641, -17.879], [-8.66, 5.585, -17.877], [-10.312, 4.628, -17.875], [-8.662, 1.633, -17.874], [-5.315, 3.689, -16.176], [-15.318, 3.716, -16.163], [-12.012, 3.589, -16.114], [-8.625, 3.572, -16.095], [-2.011, 3.784, -16.101], [-13.642, 0.692, -16.037], [-6.987, 0.667, -16.029], [-3.673, 0.766, -16.013], [-0.346, 0.776, -15.994], [-10.316, 0.623, -15.942], [-4.12, 4.626, -13.735], [-0.026, 4.569, -13.723], [-12.502, 4.894, -13.675], [-8.275, 4.923, -13.663], [-10.372, 2.964, -13.561], [-6.328, 2.722, -13.551], [-14.45, 2.66, -13.537], [-2.073, 2.455, -13.515], [0.009, 5.79, -11.516], [-4.151, 5.813, -11.515], [-12.457, 5.95, -11.444], [-8.307, 5.968, -11.437], [-10.384, 1.439, -11.426], [-6.199, 1.351, -11.364], [-14.565, 1.324, -11.341], [-2.066, 1.228, -11.296], [-8.309, 4.575, -9.376], [-12.456, 4.569, -9.376], [-4.153, 4.536, -9.381], [-16.614, 4.529, -9.376], [-10.382, 2.98, -9.313], [-6.234, 2.968, -9.305], [-2.074, 2.942, -9.304], [-14.533, 2.963, -9.299], [-4.155, 5.888, -7.282], [-16.62, 5.887, -7.282], [-8.311, 5.897, -7.272], [-12.461, 5.895, -7.273], [-10.386, 1.344, -7.272], [-6.232, 1.335, -7.265], [-14.54, 1.331, -7.26], [-2.076, 1.326, -7.255], [-12.467, 4.554, -5.194], [-8.311, 4.554, -5.194], [-4.156, 4.554, -5.194], [0.0, 4.554, -5.194], [-14.545, 2.951, -5.194], [-10.389, 2.951, -5.194], [-6.233, 2.951, -5.194], [-2.078, 2.951, -5.194], [-12.467, 0.0, -3.117], [-14.545, 1.348, -3.117], [-8.311, 0.0, -3.117], [-10.389, 1.348, -3.117], [-4.156, 0.0, -3.117], [-6.233, 1.348, -3.117], [0.0, 0.0, -3.117], [-2.078, 1.348, -3.117], [-12.467, 4.554, -1.039], [-8.311, 4.554, -1.039], [-4.156, 4.554, -1.039], [0.0, 4.554, -1.039], [-14.545, 2.951, -1.039], [-10.389, 2.951, -1.039], [-6.233, 2.951, -1.039], [-2.078, 2.951, -1.039], [-12.467, 0.0, 1.039], [-14.545, 1.348, 1.039], [-8.311, 0.0, 1.039], [-10.389, 1.348, 1.039], [-4.156, 0.0, 1.039], [-6.233, 1.348, 1.039], [0.0, 0.0, 1.039], [-2.078, 1.348, 1.039], [-12.467, 4.554, 3.117], [-8.311, 4.554, 3.117], [-4.156, 4.554, 3.117], [0.0, 4.554, 3.117], [-14.545, 2.951, 3.117], [-10.389, 2.951, 3.117], [-6.233, 2.951, 3.117], [-2.078, 2.951, 3.117], [-12.467, 0.0, 5.194], [-14.545, 1.348, 5.194], [-8.311, 0.0, 5.194], [-10.389, 1.348, 5.194], [-4.156, 0.0, 5.194], [-6.233, 1.348, 5.194], [0.0, 0.0, 5.194], [-2.078, 1.348, 5.194], [-12.464, 4.578, 7.296], [-8.318, 4.579, 7.296], [-16.62, 4.55, 7.299], [-4.161, 4.55, 7.298], [-10.392, 2.988, 7.233], [-6.239, 2.98, 7.234], [-14.545, 2.979, 7.234], [-2.08, 2.965, 7.242], [-2.08, 1.239, 9.225], [-12.465, 5.962, 9.361], [-8.321, 5.964, 9.359], [-14.571, 1.345, 9.281], [-6.213, 1.349, 9.283], [-4.163, 5.813, 9.436], [-16.622, 5.809, 9.44], [-10.393, 1.446, 9.347], [-2.085, 2.468, 11.444], [-14.444, 2.704, 11.47], [-6.344, 2.713, 11.47], [-10.397, 2.973, 11.484], [-8.288, 4.922, 11.59], [-12.507, 4.918, 11.594], [-0.033, 4.594, 11.654], [-4.137, 4.61, 11.655], [-10.386, 0.626, 13.866], [-0.412, 0.77, 13.937], [-3.735, 0.773, 13.938], [-7.053, 0.684, 13.956], [-13.716, 0.683, 13.962], [-8.689, 3.584, 14.028], [-2.073, 3.784, 14.038], [-12.082, 3.583, 14.034], [-15.389, 3.702, 14.103], [-5.38, 3.703, 14.101], [-8.731, 1.642, 15.798], [-10.382, 4.632, 15.796], [-12.033, 1.639, 15.801], [-12.041, 5.594, 15.801], [-8.726, 5.596, 15.798], [-2.073, 5.701, 15.821], [-0.43, 2.69, 15.832], [-15.384, 5.664, 15.828], [-5.385, 5.668, 15.826], [-3.715, 2.693, 15.831], [-10.383, 2.594, 15.821], [-7.07, 4.669, 15.828], [-13.696, 4.664, 15.834], [-0.414, 4.729, 15.841], [-5.394, 1.706, 15.836], [-15.371, 1.702, 15.841], [-2.07, 1.755, 15.841], [-3.729, 4.731, 15.839], [-13.722, 2.628, 15.846], [-7.047, 2.632, 15.843], [-3.732, 0.747, 17.773], [-2.071, 3.7, 17.771], [-7.062, 0.712, 17.766], [-5.396, 3.683, 17.768], [-10.384, 0.684, 17.757], [-8.724, 3.643, 17.754], [-13.705, 0.699, 17.771], [-12.044, 3.635, 17.757], [-0.41, 0.739, 17.777], [-15.37, 3.67, 17.774], [-2.071, 5.64, 19.686], [-0.41, 2.681, 19.687], [-5.393, 5.639, 19.681], [-3.732, 2.696, 19.684], [-8.718, 5.611, 19.676], [-7.054, 2.679, 19.68], [-12.043, 5.595, 19.681], [-10.38, 2.652, 19.678], [-15.369, 5.614, 19.688], [-13.706, 2.654, 19.685], [-2.066, 1.733, 19.688], [-0.401, 4.668, 19.69], [-5.397, 1.732, 19.679], [-3.732, 4.685, 19.684], [-8.724, 1.706, 19.675], [-7.061, 4.666, 19.677], [-12.041, 1.692, 19.682], [-10.383, 4.642, 19.676], [-15.36, 1.707, 19.69], [-13.7, 4.642, 19.688], [-3.736, 0.749, 21.6], [-2.072, 3.687, 21.603], [-7.058, 0.737, 21.594], [-5.396, 3.7, 21.601], [-10.384, 0.695, 21.598], [-8.72, 3.666, 21.595], [-13.703, 0.684, 21.611], [-12.044, 3.633, 21.61], [-0.406, 0.716, 21.604], [-15.365, 3.646, 21.612]]}, "structure_relaxed_in_r2scan": {"lattice_angstrom": [[0.0, 5.901, 0.0], [-16.622, 0.0, 0.0], [-3.389, 0.008, 41.436]], "species": ["B", "B", "B", "B", "B", "B", "B", "B", "B", "B", "B", "B", "B", "B", "B", "B", "B", "B", "B", "B", "Y", "Y", "Y", "Y", "Y", "Y", "Y", "Y", "Y", "Y", "As", "As", "As", "As", "In", "In", "In", "In", "Al", "Al", "Al", "Al", "As", "As", "As", "As", "As", "As", "As", "As", "In", "In", "In", "In", "Al", "Al", "Al", "Al", "As", "As", "As", "As", "As", "As", "As", "As", "In", "In", "In", "In", "Al", "As", "Al", "As", "Al", "As", "Al", "As", "As", "As", "As", "As", "In", "In", "In", "In", "Al", "As", "Al", "As", "Al", "As", "Al", "As", "As", "As", "As", "As", "In", "In", "In", "In", "Al", "As", "Al", "As", "Al", "As", "Al", "As", "As", "As", "As", "As", "In", "In", "In", "In", "As", "Al", "Al", "As", "As", "Al", "Al", "As", "In", "In", "In", "In", "As", "As", "As", "As", "Y", "Y", "Y", "Y", "Y", "Y", "Y", "Y", "Y", "Y", "B", "B", "B", "B", "B", "B", "B", "B", "B", "B", "B", "B", "B", "B", "B", "B", "B", "B", "B", "B", "Y", "Y", "Y", "Y", "Y", "Y", "Y", "Y", "Y", "Y", "B", "B", "B", "B", "B", "B", "B", "B", "B", "B", "B", "B", "B", "B", "B", "B", "B", "B", "B", "B", "Y", "Y", "Y", "Y", "Y", "Y", "Y", "Y", "Y", "Y"], "cartesian_positions_angstrom": [[-6.979, 2.592, -17.905], [-13.656, 2.61, -17.907], [-13.632, 4.691, -17.91], [-15.304, 1.7, -17.894], [-5.332, 1.678, -17.895], [-3.664, 4.736, -17.923], [-2.004, 1.735, -17.906], [-10.314, 2.582, -17.891], [-6.998, 4.672, -17.908], [-0.346, 4.745, -17.919], [-3.646, 2.638, -17.913], [-5.318, 5.648, -17.898], [-15.315, 5.666, -17.892], [-0.357, 2.649, -17.912], [-2.002, 5.687, -17.901], [-11.978, 5.595, -17.876], [-11.965, 1.649, -17.867], [-8.652, 5.582, -17.876], [-10.312, 4.636, -17.88], [-8.66, 1.643, -17.866], [-5.293, 3.676, -16.203], [-15.331, 3.705, -16.198], [-12.016, 3.599, -16.137], [-8.62, 3.586, -16.123], [-2.004, 3.76, -16.169], [-13.634, 0.686, -16.037], [-6.997, 0.668, -16.031], [-3.653, 0.736, -16.035], [-0.354, 0.75, -16.024], [-10.312, 0.629, -15.996], [-4.125, 4.592, -13.698], [-0.023, 4.554, -13.699], [-12.482, 4.846, -13.637], [-8.306, 4.885, -13.628], [-10.371, 2.951, -13.561], [-6.364, 2.788, -13.554], [-14.428, 2.724, -13.543], [-2.082, 2.531, -13.511], [0.007, 5.801, -11.524], [-4.16, 5.821, -11.52], [-12.454, 5.953, -11.443], [-8.319, 5.973, -11.432], [-10.39, 1.441, -11.405], [-6.21, 1.354, -11.381], [-14.564, 1.326, -11.36], [-2.073, 1.232, -11.302], [-8.306, 4.579, -9.364], [-12.467, 4.575, -9.364], [-4.156, 4.545, -9.374], [-16.618, 4.538, -9.372], [-10.387, 2.992, -9.311], [-6.231, 2.964, -9.323], [-2.077, 2.946, -9.32], [-14.541, 2.959, -9.319], [-4.155, 5.895, -7.287], [-16.621, 5.894, -7.288], [-8.309, 5.904, -7.276], [-12.465, 5.903, -7.276], [-10.387, 1.351, -7.266], [-6.232, 1.345, -7.262], [-14.543, 1.342, -7.259], [-2.077, 1.338, -7.255], [-12.467, 4.554, -5.194], [-8.311, 4.554, -5.194], [-4.156, 4.554, -5.194], [0.0, 4.554, -5.194], [-14.545, 2.951, -5.194], [-10.389, 2.951, -5.194], [-6.233, 2.951, -5.194], [-2.078, 2.951, -5.194], [-12.467, 0.0, -3.117], [-14.545, 1.348, -3.117], [-8.311, 0.0, -3.117], [-10.389, 1.348, -3.117], [-4.156, 0.0, -3.117], [-6.233, 1.348, -3.117], [0.0, 0.0, -3.117], [-2.078, 1.348, -3.117], [-12.467, 4.554, -1.039], [-8.311, 4.554, -1.039], [-4.156, 4.554, -1.039], [0.0, 4.554, -1.039], [-14.545, 2.951, -1.039], [-10.389, 2.951, -1.039], [-6.233, 2.951, -1.039], [-2.078, 2.951, -1.039], [-12.467, 0.0, 1.039], [-14.545, 1.348, 1.039], [-8.311, 0.0, 1.039], [-10.389, 1.348, 1.039], [-4.156, 0.0, 1.039], [-6.233, 1.348, 1.039], [0.0, 0.0, 1.039], [-2.078, 1.348, 1.039], [-12.467, 4.554, 3.117], [-8.311, 4.554, 3.117], [-4.156, 4.554, 3.117], [0.0, 4.554, 3.117], [-14.545, 2.951, 3.117], [-10.389, 2.951, 3.117], [-6.233, 2.951, 3.117], [-2.078, 2.951, 3.117], [-12.467, 0.0, 5.194], [-14.545, 1.348, 5.194], [-8.311, 0.0, 5.194], [-10.389, 1.348, 5.194], [-4.156, 0.0, 5.194], [-6.233, 1.348, 5.194], [0.0, 0.0, 5.194], [-2.078, 1.348, 5.194], [-12.47, 4.58, 7.289], [-8.31, 4.58, 7.289], [-16.62, 4.554, 7.292], [-4.16, 4.554, 7.292], [-10.39, 2.994, 7.236], [-6.232, 2.972, 7.249], [-14.548, 2.971, 7.25], [-2.078, 2.962, 7.254], [-2.078, 1.242, 9.228], [-12.458, 5.968, 9.362], [-8.323, 5.972, 9.36], [-14.567, 1.345, 9.295], [-6.214, 1.349, 9.297], [-4.161, 5.821, 9.444], [-16.619, 5.817, 9.446], [-10.392, 1.448, 9.331], [-2.082, 2.536, 11.438], [-14.428, 2.754, 11.474], [-6.357, 2.768, 11.473], [-10.389, 2.958, 11.489], [-8.303, 4.877, 11.558], [-12.483, 4.868, 11.559], [-0.03, 4.573, 11.623], [-4.127, 4.581, 11.62], [-10.382, 0.635, 13.923], [-0.416, 0.75, 13.952], [-3.718, 0.752, 13.952], [-7.064, 0.686, 13.959], [-13.698, 0.684, 13.964], [-8.683, 3.6, 14.055], [-2.066, 3.768, 14.094], [-12.08, 3.598, 14.058], [-15.397, 3.698, 14.129], [-5.361, 3.7, 14.125], [-8.729, 1.654, 15.792], [-10.382, 4.642, 15.807], [-12.034, 1.652, 15.796], [-12.043, 5.593, 15.806], [-8.718, 5.596, 15.801], [-2.068, 5.696, 15.826], [-0.424, 2.648, 15.836], [-15.378, 5.663, 15.825], [-5.381, 5.667, 15.818], [-3.712, 2.654, 15.837], [-10.381, 2.589, 15.818], [-7.064, 4.69, 15.834], [-13.697, 4.687, 15.838], [-0.409, 4.749, 15.846], [-5.394, 1.7, 15.818], [-15.366, 1.694, 15.824], [-2.066, 1.743, 15.831], [-3.727, 4.75, 15.844], [-13.718, 2.605, 15.834], [-7.042, 2.613, 15.832], [-3.729, 0.745, 17.79], [-2.067, 3.702, 17.775], [-7.06, 0.711, 17.777], [-5.394, 3.682, 17.771], [-10.382, 0.683, 17.772], [-8.722, 3.639, 17.762], [-13.7, 0.698, 17.784], [-12.041, 3.631, 17.766], [-0.406, 0.736, 17.793], [-15.365, 3.667, 17.779], [-2.069, 5.617, 19.686], [-0.409, 2.662, 19.684], [-5.392, 5.615, 19.675], [-3.73, 2.678, 19.68], [-8.718, 5.592, 19.672], [-7.052, 2.66, 19.678], [-12.042, 5.58, 19.682], [-10.379, 2.633, 19.68], [-15.366, 5.595, 19.691], [-13.705, 2.635, 19.682], [-2.065, 1.751, 19.688], [-0.401, 4.684, 19.684], [-5.398, 1.749, 19.672], [-3.731, 4.696, 19.681], [-8.725, 1.72, 19.672], [-7.062, 4.682, 19.678], [-12.042, 1.706, 19.682], [-10.384, 4.661, 19.675], [-15.359, 1.723, 19.691], [-13.7, 4.663, 19.687], [-3.732, 0.747, 21.572], [-2.068, 3.687, 21.59], [-7.055, 0.733, 21.569], [-5.394, 3.701, 21.586], [-10.384, 0.694, 21.58], [-8.72, 3.662, 21.584], [-13.701, 0.684, 21.591], [-12.042, 3.63, 21.598], [-0.402, 0.716, 21.584], [-15.362, 3.643, 21.6]]}}, {"contact_face": "(10-11)", "contact_strains_percent": [3.0, 0.1], "area_angstrom2": 98.1, "formula": "Al21As49B63In24Y38", "electron_barrier_eV": 0.28, "hole_barrier_eV": 1.08, "interface_energy_J_per_m2": 0.69, "rough_electron_barriers_at_the_semiconductors_upper_and_lower_faces_from_the_field_in_its_middle_eV": [0.53, 0.03], "depth_of_the_deepest_atom_whose_bonding_differs_from_the_bulks_angstrom": 4.0, "k_mesh": [4, 4, 1], "largest_force_eV_per_angstrom": 0.054, "relaxation_settled": true, "thickest_mixed_layer_angstrom": 2.7, "contact_atoms": 101, "contact_atoms_over_3.6_angstrom_from_the_semiconductors": 61, "structure_from_the_learned_potential": {"lattice_angstrom": [[8.311, 5.901, 0.0], [-8.311, 5.901, 0.0], [-6.101, -1.419, 38.605]], "species": ["B", "B", "B", "B", "B", "B", "Y", "Y", "Y", "Y", "B", "B", "B", "Y", "Y", "B", "B", "B", "B", "B", "B", "B", "B", "Y", "Y", "Y", "Y", "As", "As", "Al", "Y", "As", "As", "Y", "Y", "As", "As", "In", "As", "As", "In", "In", "In", "Al", "Al", "Al", "Al", "As", "As", "As", "As", "As", "As", "As", "As", "In", "In", "In", "In", "Al", "As", "Al", "As", "Al", "As", "Al", "As", "As", "As", "As", "As", "In", "In", "In", "In", "Al", "As", "Al", "As", "Al", "As", "Al", "As", "As", "As", "As", "As", "In", "In", "In", "In", "Al", "As", "Al", "As", "Al", "As", "Al", "As", "As", "As", "As", "As", "In", "In", "In", "In", "Al", "Al", "Al", "Al", "As", "As", "As", "As", "As", "As", "As", "Y", "In", "In", "In", "In", "As", "As", "B", "B", "Y", "Y", "Y", "B", "Y", "Y", "B", "Y", "B", "B", "B", "B", "B", "B", "B", "B", "B", "B", "B", "B", "Y", "Y", "Y", "Y", "Y", "Y", "B", "B", "B", "B", "B", "B", "B", "B", "B", "B", "B", "B", "Y", "Y", "Y", "Y", "Y", "Y", "B", "B", "B", "B", "B", "B", "B", "B", "B", "B", "B", "B", "Y", "Y", "Y", "Y", "Y", "Y", "B", "B", "B", "B", "B", "B"], "cartesian_positions_angstrom": [[-0.226, 2.678, -15.614], [-3.024, 4.628, -15.569], [1.171, 7.652, -15.609], [4.03, 5.659, -15.604], [-1.67, 9.601, -15.571], [-5.763, 6.623, -15.476], [-0.062, 11.82, -15.161], [5.572, 7.93, -15.143], [1.374, 4.98, -15.104], [-1.433, 6.906, -15.095], [-0.023, 9.123, -15.036], [3.064, 7.022, -15.032], [1.349, 2.156, -14.996], [2.654, 9.792, -14.968], [-4.264, 8.869, -14.962], [-3.992, 5.989, -14.931], [-1.284, 4.142, -14.887], [5.648, 5.11, -14.868], [0.528, 8.056, -13.933], [1.95, 7.274, -13.883], [-6.471, 7.047, -13.784], [-5.044, 6.236, -13.669], [-0.743, 4.916, -13.567], [4.032, 6.16, -12.863], [-1.114, 9.663, -12.873], [0.06, 2.685, -12.742], [-3.096, 4.876, -12.647], [2.476, 4.075, -12.525], [1.86, 8.646, -12.164], [-4.811, 7.789, -12.018], [0.343, 6.228, -11.876], [-2.568, 2.194, -11.764], [-2.333, 7.487, -11.675], [-6.542, 5.52, -11.514], [6.33, 6.126, -9.921], [-4.33, 4.879, -9.507], [4.044, 4.585, -9.467], [2.005, 2.576, -9.644], [0.171, 4.59, -9.44], [0.052, 10.304, -9.296], [-2.153, 3.465, -9.38], [-2.237, 8.735, -9.313], [2.281, 8.755, -9.34], [0.031, 5.818, -7.304], [4.153, 5.812, -7.292], [0.063, 11.788, -7.239], [-4.202, 5.913, -7.254], [6.224, 7.342, -7.415], [-6.232, 7.282, -7.286], [-2.063, 7.172, -7.265], [2.104, 7.19, -7.27], [-4.156, 4.554, -5.194], [0.0, 10.455, -5.194], [0.0, 4.554, -5.194], [4.156, 4.554, -5.194], [2.078, 8.852, -5.194], [-2.078, 8.852, -5.194], [-2.078, 2.951, -5.194], [2.078, 2.951, -5.194], [-4.156, 5.901, -3.117], [2.078, 7.249, -3.117], [8.311, 5.901, -3.117], [-2.078, 7.249, -3.117], [0.0, 5.901, -3.117], [6.233, 7.249, -3.117], [4.156, 5.901, -3.117], [-6.233, 7.249, -3.117], [-4.156, 4.554, -1.039], [0.0, 10.455, -1.039], [0.0, 4.554, -1.039], [4.156, 4.554, -1.039], [2.078, 8.852, -1.039], [-2.078, 8.852, -1.039], [-2.078, 2.951, -1.039], [2.078, 2.951, -1.039], [-4.156, 5.901, 1.039], [2.078, 7.249, 1.039], [8.311, 5.901, 1.039], [-2.078, 7.249, 1.039], [0.0, 5.901, 1.039], [6.233, 7.249, 1.039], [4.156, 5.901, 1.039], [-6.233, 7.249, 1.039], [-4.156, 4.554, 3.117], [0.0, 10.455, 3.117], [0.0, 4.554, 3.117], [4.156, 4.554, 3.117], [2.078, 8.852, 3.117], [-2.078, 8.852, 3.117], [-2.078, 2.951, 3.117], [2.078, 2.951, 3.117], [-4.156, 5.901, 5.194], [2.078, 7.249, 5.194], [8.311, 5.901, 5.194], [-2.078, 7.249, 5.194], [0.0, 5.901, 5.194], [6.233, 7.249, 5.194], [4.156, 5.901, 5.194], [-6.233, 7.249, 5.194], [0.005, 10.275, 7.115], [-4.131, 4.518, 7.256], [4.124, 4.529, 7.262], [-0.001, 4.619, 7.285], [-2.012, 2.955, 7.301], [2.143, 8.777, 7.306], [-2.159, 8.798, 7.342], [2.025, 2.928, 7.354], [-8.24, 6.067, 8.768], [4.25, 5.949, 9.257], [-4.172, 5.884, 9.286], [-0.069, 5.902, 9.416], [6.345, 7.257, 9.418], [2.082, 7.226, 9.408], [-2.146, 7.323, 9.539], [-6.257, 7.262, 9.536], [-0.266, 4.14, 11.098], [-4.349, 4.9, 11.491], [4.552, 5.053, 11.491], [-0.069, 1.352, 11.676], [2.394, 8.594, 11.643], [-3.055, 8.356, 11.859], [2.147, 4.218, 12.01], [-2.741, 2.97, 12.218], [0.244, 10.441, 12.152], [-0.644, 6.589, 13.668], [-7.443, 5.608, 13.994], [-1.809, 1.689, 14.04], [3.778, 6.642, 14.046], [-1.875, 10.662, 14.092], [-3.358, 5.592, 14.144], [-3.308, 8.474, 14.193], [-0.291, 3.792, 14.207], [-5.889, 7.721, 14.252], [2.294, 4.517, 14.291], [0.938, 8.734, 14.294], [-0.171, 1.119, 14.568], [-2.721, 2.984, 14.766], [1.355, 5.896, 14.834], [3.921, 3.999, 14.838], [-1.728, 8.1, 14.842], [-5.991, 5.187, 14.853], [-2.311, 3.97, 16.168], [0.452, 2.027, 16.182], [1.871, 6.946, 16.158], [-5.16, 5.951, 16.175], [4.609, 4.961, 16.198], [-0.983, 8.922, 16.202], [3.379, 9.133, 16.479], [6.144, 7.136, 16.547], [-0.806, 6.163, 16.559], [0.517, 11.113, 16.603], [-3.596, 8.109, 16.646], [1.982, 4.185, 16.696], [-3.4, 5.41, 16.932], [-0.602, 3.468, 16.954], [3.556, 6.428, 16.945], [-6.191, 7.422, 16.968], [-2.025, 10.357, 16.967], [0.763, 8.401, 16.954], [1.415, 9.296, 18.46], [4.183, 7.353, 18.45], [-2.742, 6.329, 18.452], [6.943, 5.373, 18.488], [0.008, 4.392, 18.477], [2.789, 2.41, 18.5], [-2.588, 3.626, 18.852], [0.176, 1.669, 18.874], [1.577, 6.597, 18.846], [-5.363, 5.593, 18.853], [4.35, 4.628, 18.884], [-1.204, 8.555, 18.867], [3.125, 8.799, 19.233], [5.892, 6.829, 19.263], [-1.034, 5.834, 19.237], [0.349, 10.76, 19.273], [1.742, 3.875, 19.29], [-3.812, 7.807, 19.274], [-4.54, 3.808, 20.776], [-1.778, 1.838, 20.801], [-0.39, 6.755, 20.764], [-7.322, 5.765, 20.797], [2.382, 4.787, 20.793], [-3.154, 8.718, 20.806], [-0.217, 4.045, 21.138], [-5.76, 7.979, 21.115], [3.946, 7.009, 21.138], [-2.982, 6.024, 21.11], [-1.613, 10.939, 21.17], [1.166, 8.966, 21.14], [-2.806, 3.276, 21.547], [-0.093, 1.336, 21.559], [1.32, 6.239, 21.521], [-5.614, 5.235, 21.544], [4.087, 4.225, 21.586], [-1.462, 8.205, 21.551]]}, "structure_relaxed_in_r2scan": {"lattice_angstrom": [[8.311, 5.901, 0.0], [-8.311, 5.901, 0.0], [-6.067, -1.436, 38.604]], "species": ["B", "B", "B", "B", "B", "B", "Y", "Y", "Y", "Y", "B", "B", "B", "Y", "Y", "B", "B", "B", "B", "B", "B", "B", "B", "Y", "Y", "Y", "Y", "As", "As", "Al", "Y", "As", "As", "Y", "Y", "As", "As", "In", "As", "As", "In", "In", "In", "Al", "Al", "Al", "Al", "As", "As", "As", "As", "As", "As", "As", "As", "In", "In", "In", "In", "Al", "As", "Al", "As", "Al", "As", "Al", "As", "As", "As", "As", "As", "In", "In", "In", "In", "Al", "As", "Al", "As", "Al", "As", "Al", "As", "As", "As", "As", "As", "In", "In", "In", "In", "Al", "As", "Al", "As", "Al", "As", "Al", "As", "As", "As", "As", "As", "In", "In", "In", "In", "Al", "Al", "Al", "Al", "As", "As", "As", "As", "As", "As", "As", "Y", "In", "In", "In", "In", "As", "As", "B", "B", "Y", "Y", "Y", "B", "Y", "Y", "B", "Y", "B", "B", "B", "B", "B", "B", "B", "B", "B", "B", "B", "B", "Y", "Y", "Y", "Y", "Y", "Y", "B", "B", "B", "B", "B", "B", "B", "B", "B", "B", "B", "B", "Y", "Y", "Y", "Y", "Y", "Y", "B", "B", "B", "B", "B", "B", "B", "B", "B", "B", "B", "B", "Y", "Y", "Y", "Y", "Y", "Y", "B", "B", "B", "B", "B", "B"], "cartesian_positions_angstrom": [[-0.266, 2.671, -15.638], [-3.044, 4.635, -15.592], [1.158, 7.634, -15.648], [3.982, 5.646, -15.634], [-1.727, 9.612, -15.593], [-5.825, 6.618, -15.528], [-0.135, 11.836, -15.228], [5.541, 7.924, -15.187], [1.36, 4.981, -15.095], [-1.452, 6.924, -15.056], [-0.085, 9.173, -15.042], [3.045, 7.036, -15.071], [1.315, 2.143, -15.02], [2.627, 9.811, -14.996], [-4.325, 8.83, -14.972], [-4.008, 6.004, -14.927], [-1.316, 4.132, -14.885], [5.583, 5.113, -14.925], [0.559, 8.171, -13.941], [1.915, 7.276, -13.921], [-6.523, 6.962, -13.85], [-5.064, 6.238, -13.635], [-0.787, 4.898, -13.557], [3.998, 6.186, -12.889], [-1.179, 9.757, -12.917], [0.061, 2.661, -12.802], [-3.119, 4.898, -12.631], [2.515, 4.034, -12.549], [1.892, 8.637, -12.187], [-4.691, 7.752, -12.003], [0.346, 6.238, -11.872], [-2.543, 2.171, -11.728], [-2.234, 7.522, -11.644], [-6.545, 5.545, -11.547], [6.373, 6.131, -9.898], [-4.31, 4.891, -9.505], [4.092, 4.561, -9.475], [1.918, 2.556, -9.72], [0.164, 4.612, -9.421], [0.099, 10.318, -9.24], [-2.155, 3.464, -9.369], [-2.158, 8.762, -9.282], [2.299, 8.737, -9.362], [0.056, 5.832, -7.306], [4.165, 5.801, -7.317], [0.092, 11.796, -7.237], [-4.209, 5.924, -7.269], [6.24, 7.323, -7.382], [-6.222, 7.317, -7.29], [-2.052, 7.168, -7.24], [2.125, 7.2, -7.255], [-4.156, 4.554, -5.194], [0.0, 10.455, -5.194], [0.0, 4.554, -5.194], [4.156, 4.554, -5.194], [2.078, 8.852, -5.194], [-2.078, 8.852, -5.194], [-2.078, 2.951, -5.194], [2.078, 2.951, -5.194], [-4.156, 5.901, -3.117], [2.078, 7.249, -3.117], [8.311, 5.901, -3.117], [-2.078, 7.249, -3.117], [0.0, 5.901, -3.117], [6.233, 7.249, -3.117], [4.156, 5.901, -3.117], [-6.233, 7.249, -3.117], [-4.156, 4.554, -1.039], [0.0, 10.455, -1.039], [0.0, 4.554, -1.039], [4.156, 4.554, -1.039], [2.078, 8.852, -1.039], [-2.078, 8.852, -1.039], [-2.078, 2.951, -1.039], [2.078, 2.951, -1.039], [-4.156, 5.901, 1.039], [2.078, 7.249, 1.039], [8.311, 5.901, 1.039], [-2.078, 7.249, 1.039], [0.0, 5.901, 1.039], [6.233, 7.249, 1.039], [4.156, 5.901, 1.039], [-6.233, 7.249, 1.039], [-4.156, 4.554, 3.117], [0.0, 10.455, 3.117], [0.0, 4.554, 3.117], [4.156, 4.554, 3.117], [2.078, 8.852, 3.117], [-2.078, 8.852, 3.117], [-2.078, 2.951, 3.117], [2.078, 2.951, 3.117], [-4.156, 5.901, 5.194], [2.078, 7.249, 5.194], [8.311, 5.901, 5.194], [-2.078, 7.249, 5.194], [0.0, 5.901, 5.194], [6.233, 7.249, 5.194], [4.156, 5.901, 5.194], [-6.233, 7.249, 5.194], [-0.002, 10.294, 7.128], [-4.129, 4.509, 7.234], [4.12, 4.53, 7.248], [0.009, 4.614, 7.271], [-2.002, 2.959, 7.308], [2.134, 8.784, 7.313], [-2.16, 8.805, 7.346], [2.031, 2.918, 7.376], [-8.25, 6.038, 8.843], [4.229, 5.936, 9.265], [-4.159, 5.865, 9.28], [-0.085, 5.903, 9.404], [6.32, 7.267, 9.415], [2.066, 7.22, 9.392], [-2.158, 7.324, 9.52], [-6.234, 7.248, 9.529], [-0.256, 4.13, 11.048], [-4.296, 4.82, 11.458], [4.486, 5.013, 11.486], [0.016, 1.354, 11.725], [2.42, 8.582, 11.639], [-3.038, 8.349, 11.866], [2.126, 4.1, 12.014], [-2.666, 2.896, 12.074], [0.239, 10.416, 12.131], [-0.692, 6.594, 13.652], [-7.459, 5.609, 14.012], [-1.815, 1.693, 14.045], [3.778, 6.66, 14.026], [-1.846, 10.681, 14.087], [-3.385, 5.558, 14.141], [-3.316, 8.494, 14.199], [-0.265, 3.802, 14.177], [-5.894, 7.745, 14.29], [2.306, 4.536, 14.3], [0.949, 8.718, 14.292], [-0.172, 1.113, 14.577], [-2.691, 2.996, 14.791], [1.364, 5.902, 14.837], [3.924, 4.011, 14.85], [-1.736, 8.099, 14.838], [-6.006, 5.203, 14.872], [-2.301, 3.976, 16.186], [0.448, 2.032, 16.169], [1.879, 6.941, 16.158], [-5.175, 5.959, 16.19], [4.607, 4.964, 16.203], [-0.997, 8.929, 16.195], [3.375, 9.132, 16.5], [6.129, 7.123, 16.548], [-0.794, 6.175, 16.531], [0.504, 11.09, 16.617], [-3.601, 8.1, 16.648], [1.964, 4.178, 16.689], [-3.392, 5.407, 16.942], [-0.616, 3.477, 16.95], [3.557, 6.425, 16.939], [-6.188, 7.418, 16.981], [-2.029, 10.368, 16.967], [0.773, 8.409, 16.962], [1.422, 9.302, 18.46], [4.185, 7.346, 18.444], [-2.736, 6.332, 18.457], [6.931, 5.378, 18.499], [0.005, 4.398, 18.471], [2.789, 2.421, 18.503], [-2.586, 3.625, 18.863], [0.182, 1.668, 18.868], [1.578, 6.595, 18.836], [-5.355, 5.604, 18.859], [4.355, 4.632, 18.881], [-1.199, 8.567, 18.858], [3.113, 8.807, 19.227], [5.905, 6.826, 19.255], [-1.034, 5.837, 19.219], [0.359, 10.766, 19.27], [1.753, 3.879, 19.28], [-3.81, 7.815, 19.266], [-4.558, 3.804, 20.767], [-1.774, 1.829, 20.78], [-0.385, 6.753, 20.724], [-7.322, 5.765, 20.802], [2.381, 4.795, 20.75], [-3.157, 8.714, 20.789], [-0.217, 4.049, 21.117], [-5.755, 7.979, 21.108], [3.948, 7.031, 21.122], [-2.977, 6.03, 21.091], [-1.605, 10.935, 21.184], [1.163, 8.964, 21.141], [-2.804, 3.264, 21.552], [-0.09, 1.328, 21.548], [1.313, 6.23, 21.493], [-5.611, 5.248, 21.554], [4.091, 4.223, 21.567], [-1.473, 8.208, 21.538]]}}, {"contact_face": "(10-10)", "contact_strains_percent": [0.4, -4.2], "area_angstrom2": 98.1, "formula": "Al24As51B64In21Y42", "electron_barrier_eV": 0.33, "hole_barrier_eV": 1.03, "interface_energy_J_per_m2": 0.49, "rough_electron_barriers_at_the_semiconductors_upper_and_lower_faces_from_the_field_in_its_middle_eV": [0.41, 0.25], "k_mesh": [4, 4, 1], "largest_force_eV_per_angstrom": 0.044, "relaxation_settled": true, "thickest_mixed_layer_angstrom": 2.2, "contact_atoms": 106, "contact_atoms_over_3.6_angstrom_from_the_semiconductors": 73, "structure_from_the_learned_potential": {"lattice_angstrom": [[8.311, 5.901, 0.0], [-8.311, 5.901, 0.0], [0.524, -3.908, 39.059]], "species": ["Y", "Y", "Y", "Y", "Y", "Y", "Y", "Y", "B", "B", "B", "B", "B", "B", "B", "B", "B", "B", "B", "B", "B", "B", "B", "B", "Y", "Y", "Y", "Y", "Y", "Y", "Y", "Y", "As", "As", "As", "As", "As", "In", "Y", "Al", "As", "Y", "As", "Al", "Al", "Al", "As", "As", "As", "In", "In", "In", "As", "In", "Al", "Al", "Al", "Al", "As", "As", "As", "As", "As", "As", "As", "As", "In", "In", "In", "In", "Al", "As", "Al", "As", "Al", "As", "Al", "As", "As", "As", "As", "As", "In", "In", "In", "In", "Al", "As", "Al", "As", "Al", "As", "Al", "As", "As", "As", "As", "As", "In", "In", "In", "In", "Al", "As", "Al", "As", "Al", "As", "Al", "As", "As", "As", "As", "As", "In", "In", "In", "In", "Al", "Al", "Al", "Al", "As", "As", "As", "As", "As", "As", "As", "As", "Y", "Y", "Y", "Y", "Y", "Y", "Y", "Y", "B", "B", "B", "B", "B", "B", "B", "B", "B", "B", "B", "B", "B", "B", "B", "B", "Y", "Y", "Y", "Y", "Y", "Y", "Y", "Y", "B", "B", "B", "B", "B", "B", "B", "B", "B", "B", "B", "B", "B", "B", "B", "B", "Y", "Y", "Y", "Y", "Y", "Y", "Y", "Y", "B", "B", "B", "B", "B", "B", "B", "B", "B", "B", "B", "B", "B", "B", "B", "B"], "cartesian_positions_angstrom": [[-0.159, 9.511, -18.002], [0.888, 5.795, -17.999], [-3.291, 8.773, -17.991], [-2.243, 5.05, -17.989], [-5.347, 4.352, -17.955], [1.921, 2.13, -17.926], [4.023, 6.549, -17.931], [-1.214, 1.38, -17.893], [-1.207, 7.295, -17.127], [1.923, 8.034, -17.056], [-4.322, 6.566, -16.984], [-0.156, 3.604, -16.941], [2.961, 4.356, -16.925], [-7.43, 5.801, -16.912], [-3.281, 2.867, -16.871], [6.074, 5.039, -16.865], [0.355, 7.68, -16.342], [-2.759, 6.893, -16.334], [4.528, 4.654, -16.21], [3.476, 8.412, -16.193], [-0.676, 11.286, -16.176], [1.39, 3.984, -16.127], [-5.861, 6.185, -16.117], [-1.704, 3.266, -16.094], [-0.757, 5.673, -15.066], [2.335, 6.283, -15.033], [-1.684, 8.865, -15.023], [1.438, 9.735, -14.966], [0.437, 1.696, -14.897], [-3.838, 4.835, -14.881], [-4.846, 8.53, -14.807], [5.437, 6.818, -14.602], [-1.62, 3.332, -13.866], [-0.665, 11.112, -13.668], [3.569, 4.926, -12.896], [0.474, 7.331, -12.967], [-3.029, 7.014, -12.909], [3.065, 8.546, -12.47], [0.849, 4.39, -12.277], [-4.85, 5.642, -11.822], [1.762, 1.627, -11.83], [-2.422, 9.909, -11.692], [5.946, 7.21, -11.452], [8.153, 6.12, -11.326], [-1.204, 6.845, -11.262], [3.78, 6.26, -10.816], [-0.094, 4.786, -9.588], [-4.194, 4.757, -9.478], [0.097, 10.392, -9.417], [2.289, 8.713, -9.553], [-2.152, 3.057, -9.461], [2.031, 2.936, -9.4], [4.253, 4.369, -9.201], [-1.793, 8.508, -9.144], [-0.04, 11.77, -7.304], [0.07, 5.854, -7.284], [-4.227, 5.878, -7.286], [4.21, 5.901, -7.233], [2.117, 7.25, -7.331], [6.243, 7.316, -7.356], [-6.298, 7.251, -7.314], [-2.064, 7.083, -7.085], [-4.156, 4.554, -5.194], [0.0, 10.455, -5.194], [0.0, 4.554, -5.194], [4.156, 4.554, -5.194], [2.078, 8.852, -5.194], [-2.078, 8.852, -5.194], [-2.078, 2.951, -5.194], [2.078, 2.951, -5.194], [-4.156, 5.901, -3.117], [2.078, 7.249, -3.117], [8.311, 5.901, -3.117], [-2.078, 7.249, -3.117], [0.0, 5.901, -3.117], [6.233, 7.249, -3.117], [4.156, 5.901, -3.117], [-6.233, 7.249, -3.117], [-4.156, 4.554, -1.039], [0.0, 10.455, -1.039], [0.0, 4.554, -1.039], [4.156, 4.554, -1.039], [2.078, 8.852, -1.039], [-2.078, 8.852, -1.039], [-2.078, 2.951, -1.039], [2.078, 2.951, -1.039], [-4.156, 5.901, 1.039], [2.078, 7.249, 1.039], [8.311, 5.901, 1.039], [-2.078, 7.249, 1.039], [0.0, 5.901, 1.039], [6.233, 7.249, 1.039], [4.156, 5.901, 1.039], [-6.233, 7.249, 1.039], [-4.156, 4.554, 3.117], [0.0, 10.455, 3.117], [0.0, 4.554, 3.117], [4.156, 4.554, 3.117], [2.078, 8.852, 3.117], [-2.078, 8.852, 3.117], [-2.078, 2.951, 3.117], [2.078, 2.951, 3.117], [-4.156, 5.901, 5.194], [2.078, 7.249, 5.194], [8.311, 5.901, 5.194], [-2.078, 7.249, 5.194], [0.0, 5.901, 5.194], [6.233, 7.249, 5.194], [4.156, 5.901, 5.194], [-6.233, 7.249, 5.194], [-4.129, 4.466, 7.053], [0.059, 4.482, 7.243], [-0.094, 10.447, 7.275], [4.148, 4.483, 7.313], [-2.05, 2.949, 7.252], [2.02, 8.88, 7.355], [2.098, 2.818, 7.374], [-2.084, 8.729, 7.402], [-3.903, 5.683, 9.094], [7.976, 6.087, 9.183], [4.055, 6.018, 9.232], [0.149, 5.772, 9.302], [6.021, 7.579, 9.514], [1.994, 7.396, 9.59], [-6.434, 7.166, 9.655], [-2.005, 7.08, 9.69], [-5.838, 4.708, 10.022], [0.674, 3.876, 11.05], [4.018, 4.39, 11.186], [-1.105, 10.91, 11.271], [-0.196, 1.572, 12.212], [-5.393, 7.998, 12.223], [-2.206, 8.637, 12.25], [1.926, 6.116, 12.251], [1.041, 9.534, 12.286], [5.062, 6.848, 12.264], [-1.31, 5.322, 12.311], [-4.288, 4.49, 12.415], [4.009, 4.524, 13.396], [0.864, 3.796, 13.425], [-1.165, 11.129, 13.458], [-0.142, 7.413, 13.492], [-2.232, 3.05, 13.508], [2.992, 8.2, 13.534], [-3.303, 6.651, 13.526], [-6.386, 5.918, 13.571], [2.442, 4.133, 14.199], [5.577, 4.847, 14.23], [-0.682, 3.406, 14.27], [0.384, 11.474, 14.295], [1.414, 7.798, 14.344], [-4.845, 6.308, 14.354], [4.533, 8.55, 14.355], [-1.715, 7.054, 14.358], [-3.799, 8.54, 15.239], [1.4, 1.904, 15.246], [-0.668, 9.264, 15.265], [6.606, 7.082, 15.26], [3.494, 6.336, 15.264], [0.37, 5.603, 15.274], [2.443, 10.01, 15.325], [-2.749, 4.85, 15.319], [0.356, 11.489, 16.3], [-0.658, 3.382, 16.28], [4.526, 8.535, 16.318], [-4.835, 6.337, 16.324], [2.449, 4.116, 16.246], [-1.714, 7.072, 16.306], [5.568, 4.85, 16.253], [1.405, 7.8, 16.314], [-6.394, 5.963, 17.219], [0.895, 3.745, 17.176], [-2.229, 3.002, 17.209], [-3.276, 6.709, 17.221], [4.011, 4.483, 17.16], [-0.153, 7.443, 17.217], [-1.193, 11.119, 17.186], [2.961, 8.17, 17.226], [-5.345, 8.182, 18.171], [1.932, 5.959, 18.176], [-1.188, 5.224, 18.175], [-2.232, 8.919, 18.178], [5.043, 6.69, 18.179], [0.881, 9.652, 18.203], [-0.154, 1.528, 18.17], [-4.31, 4.489, 18.195], [-6.388, 5.959, 19.174], [0.896, 3.745, 19.129], [-2.234, 3.005, 19.142], [-3.271, 6.712, 19.172], [4.014, 4.481, 19.161], [-0.158, 7.446, 19.176], [-1.192, 11.111, 19.18], [2.955, 8.178, 19.176], [-4.831, 6.337, 20.062], [2.462, 4.122, 20.042], [-0.675, 3.374, 20.027], [-1.704, 7.077, 20.039], [5.567, 4.844, 20.056], [1.394, 7.816, 20.084], [0.36, 11.472, 20.096], [4.507, 8.545, 20.051]]}, "structure_relaxed_in_r2scan": {"lattice_angstrom": [[8.311, 5.901, 0.0], [-8.311, 5.901, 0.0], [0.519, -3.936, 39.065]], "species": ["Y", "Y", "Y", "Y", "Y", "Y", "Y", "Y", "B", "B", "B", "B", "B", "B", "B", "B", "B", "B", "B", "B", "B", "B", "B", "B", "Y", "Y", "Y", "Y", "Y", "Y", "Y", "Y", "As", "As", "As", "As", "As", "In", "Y", "Al", "As", "Y", "As", "Al", "Al", "Al", "As", "As", "As", "In", "In", "In", "As", "In", "Al", "Al", "Al", "Al", "As", "As", "As", "As", "As", "As", "As", "As", "In", "In", "In", "In", "Al", "As", "Al", "As", "Al", "As", "Al", "As", "As", "As", "As", "As", "In", "In", "In", "In", "Al", "As", "Al", "As", "Al", "As", "Al", "As", "As", "As", "As", "As", "In", "In", "In", "In", "Al", "As", "Al", "As", "Al", "As", "Al", "As", "As", "As", "As", "As", "In", "In", "In", "In", "Al", "Al", "Al", "Al", "As", "As", "As", "As", "As", "As", "As", "As", "Y", "Y", "Y", "Y", "Y", "Y", "Y", "Y", "B", "B", "B", "B", "B", "B", "B", "B", "B", "B", "B", "B", "B", "B", "B", "B", "Y", "Y", "Y", "Y", "Y", "Y", "Y", "Y", "B", "B", "B", "B", "B", "B", "B", "B", "B", "B", "B", "B", "B", "B", "B", "B", "Y", "Y", "Y", "Y", "Y", "Y", "Y", "Y", "B", "B", "B", "B", "B", "B", "B", "B", "B", "B", "B", "B", "B", "B", "B", "B"], "cartesian_positions_angstrom": [[-0.145, 9.546, -18.013], [0.895, 5.832, -17.993], [-3.285, 8.81, -18.0], [-2.229, 5.08, -18.012], [-5.348, 4.391, -17.976], [1.915, 2.17, -17.948], [4.024, 6.587, -17.941], [-1.211, 1.428, -17.931], [-1.198, 7.332, -17.169], [1.93, 8.079, -17.079], [-4.319, 6.606, -17.058], [-0.152, 3.641, -16.963], [2.965, 4.384, -16.981], [-7.426, 5.844, -16.951], [-3.276, 2.916, -16.901], [6.089, 5.075, -16.916], [0.364, 7.724, -16.353], [-2.757, 6.923, -16.357], [4.552, 4.688, -16.208], [3.484, 8.473, -16.207], [-0.667, 11.324, -16.255], [1.394, 4.003, -16.154], [-5.854, 6.224, -16.163], [-1.703, 3.297, -16.114], [-0.752, 5.696, -15.105], [2.347, 6.3, -15.063], [-1.661, 8.905, -15.04], [1.426, 9.8, -15.0], [0.43, 1.72, -14.922], [-3.824, 4.957, -14.938], [-4.857, 8.602, -14.865], [5.457, 6.79, -14.594], [-1.644, 3.361, -13.874], [-0.63, 11.132, -13.577], [3.471, 4.998, -12.833], [0.51, 7.348, -12.998], [-3.085, 7.124, -12.896], [3.402, 8.673, -12.673], [0.776, 4.407, -12.263], [-4.826, 5.715, -11.784], [1.726, 1.623, -11.778], [-2.477, 10.02, -11.699], [5.852, 7.21, -11.363], [8.111, 6.14, -11.267], [-1.212, 6.913, -11.345], [3.648, 6.29, -10.735], [-0.051, 4.71, -9.504], [-4.228, 4.718, -9.489], [0.12, 10.372, -9.412], [2.284, 8.606, -9.623], [-2.15, 3.064, -9.416], [2.019, 2.92, -9.379], [4.223, 4.363, -9.183], [-1.809, 8.508, -9.186], [-0.017, 11.754, -7.318], [0.064, 5.856, -7.281], [-4.222, 5.867, -7.305], [4.183, 5.891, -7.241], [2.1, 7.261, -7.302], [6.243, 7.289, -7.334], [-6.282, 7.241, -7.291], [-2.07, 7.093, -7.1], [-4.156, 4.554, -5.194], [0.0, 10.455, -5.194], [0.0, 4.554, -5.194], [4.156, 4.554, -5.194], [2.078, 8.852, -5.194], [-2.078, 8.852, -5.194], [-2.078, 2.951, -5.194], [2.078, 2.951, -5.194], [-4.156, 5.901, -3.117], [2.078, 7.249, -3.117], [8.311, 5.901, -3.117], [-2.078, 7.249, -3.117], [0.0, 5.901, -3.117], [6.233, 7.249, -3.117], [4.156, 5.901, -3.117], [-6.233, 7.249, -3.117], [-4.156, 4.554, -1.039], [0.0, 10.455, -1.039], [0.0, 4.554, -1.039], [4.156, 4.554, -1.039], [2.078, 8.852, -1.039], [-2.078, 8.852, -1.039], [-2.078, 2.951, -1.039], [2.078, 2.951, -1.039], [-4.156, 5.901, 1.039], [2.078, 7.249, 1.039], [8.311, 5.901, 1.039], [-2.078, 7.249, 1.039], [0.0, 5.901, 1.039], [6.233, 7.249, 1.039], [4.156, 5.901, 1.039], [-6.233, 7.249, 1.039], [-4.156, 4.554, 3.117], [0.0, 10.455, 3.117], [0.0, 4.554, 3.117], [4.156, 4.554, 3.117], [2.078, 8.852, 3.117], [-2.078, 8.852, 3.117], [-2.078, 2.951, 3.117], [2.078, 2.951, 3.117], [-4.156, 5.901, 5.194], [2.078, 7.249, 5.194], [8.311, 5.901, 5.194], [-2.078, 7.249, 5.194], [0.0, 5.901, 5.194], [6.233, 7.249, 5.194], [4.156, 5.901, 5.194], [-6.233, 7.249, 5.194], [-4.146, 4.458, 7.04], [0.052, 4.469, 7.208], [-0.072, 10.443, 7.265], [4.159, 4.48, 7.292], [-2.063, 2.948, 7.266], [2.022, 8.859, 7.369], [2.103, 2.825, 7.377], [-2.074, 8.728, 7.414], [-3.953, 5.758, 9.054], [8.035, 6.06, 9.2], [4.082, 6.001, 9.237], [0.151, 5.75, 9.278], [6.061, 7.522, 9.492], [2.005, 7.337, 9.534], [-6.397, 7.195, 9.655], [-1.984, 7.064, 9.644], [-5.802, 4.688, 10.042], [0.626, 3.923, 11.016], [4.003, 4.424, 11.208], [-1.079, 10.926, 11.282], [-0.225, 1.619, 12.214], [-5.387, 8.023, 12.266], [-2.204, 8.642, 12.243], [1.9, 6.157, 12.271], [1.058, 9.533, 12.297], [5.038, 6.895, 12.293], [-1.322, 5.346, 12.333], [-4.293, 4.503, 12.467], [4.014, 4.525, 13.434], [0.867, 3.808, 13.47], [-1.169, 11.146, 13.502], [-0.151, 7.426, 13.542], [-2.231, 3.063, 13.546], [2.995, 8.191, 13.576], [-3.311, 6.695, 13.57], [-6.399, 5.933, 13.594], [2.439, 4.154, 14.219], [5.575, 4.86, 14.25], [-0.684, 3.425, 14.317], [0.368, 11.494, 14.335], [1.414, 7.808, 14.405], [-4.846, 6.334, 14.411], [4.53, 8.562, 14.425], [-1.722, 7.076, 14.407], [-3.806, 8.571, 15.279], [1.394, 1.923, 15.266], [-0.67, 9.287, 15.3], [6.602, 7.092, 15.289], [3.494, 6.336, 15.297], [0.365, 5.611, 15.3], [2.442, 10.024, 15.349], [-2.758, 4.87, 15.345], [0.349, 11.508, 16.311], [-0.656, 3.396, 16.295], [4.526, 8.546, 16.326], [-4.84, 6.353, 16.333], [2.441, 4.131, 16.286], [-1.72, 7.088, 16.316], [5.568, 4.864, 16.286], [1.404, 7.814, 16.316], [-6.396, 5.978, 17.227], [0.896, 3.757, 17.194], [-2.231, 3.02, 17.219], [-3.278, 6.724, 17.229], [4.01, 4.496, 17.185], [-0.157, 7.454, 17.225], [-1.198, 11.134, 17.208], [2.96, 8.18, 17.231], [-5.351, 8.192, 18.184], [1.927, 5.976, 18.185], [-1.191, 5.239, 18.184], [-2.238, 8.931, 18.196], [5.042, 6.706, 18.196], [0.88, 9.667, 18.2], [-0.156, 1.544, 18.181], [-4.313, 4.496, 18.202], [-6.391, 5.972, 19.18], [0.896, 3.756, 19.141], [-2.23, 3.022, 19.147], [-3.277, 6.724, 19.183], [4.008, 4.491, 19.173], [-0.16, 7.462, 19.178], [-1.191, 11.127, 19.178], [2.952, 8.192, 19.178], [-4.832, 6.348, 20.071], [2.463, 4.132, 20.054], [-0.675, 3.394, 20.037], [-1.707, 7.095, 20.042], [5.564, 4.86, 20.078], [1.391, 7.831, 20.064], [0.361, 11.489, 20.089], [4.505, 8.558, 20.06]]}}], "notes_on_the_results": {"notes": ["in cells 2 and 3 the two interfaces together are rich in the semiconductor's anions, as the search could choose among a face's endings and add atoms; a real contact with fewer to draw on could have another barrier", "at electron barriers under 0.08 eV the Fermi level is inside r²SCAN's own conduction band, whose electrons may hold the barrier up", "in 2 of its 3 cells the two crystals have mixed, so the interface isn't abrupt: the barrier there is that of the mixed layer found, and not of the contact's own crystal and face, and the interface energy includes the heat of that reaction, as far as this thin cell and short search let it go", "the search could add or remove atoms at the chemical potentials given, as if from a reservoir, and the interface energy includes what that gained; had the two crystals been their only source, with pure elements left over or the alloy's proportions shifted, the same cells would give 1.33 J/m², or less if those elements reacted in turn"]}, "run_times": ["structure search with the learned potential PET-MAD, 7 runs (155 to 216 atoms): 724 to 1,395 s each on 16 vCPUs (AMD EPYC, Intel Xeon).", "r²SCAN relaxation in our DFT code, 3 runs (195 to 204 atoms): 229 to 539 s each on 16 vCPUs (AMD EPYC, Intel Xeon).", "r²SCAN single point in our DFT code (204 atoms): 315 s on 60 vCPUs (AMD EPYC).", "r²SCAN single point in our DFT code, 2 runs (195 to 202 atoms): 234 to 328 s each on 60 vCPUs (AMD EPYC)."]}